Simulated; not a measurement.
{"formula": "RbAuI3", "space_group": "C2/m", "property": "infrared spectrum", "method": {"name": "r²SCAN+rVV10, from the harmonic vibrations at Γ and the Born charges, with the response to a field in r²SCAN", "program": "dft", "known_error": "In our tests of r²SCAN on 200 measured infrared and Raman lines of 41 crystals, half of the frequencies were within 1.6% and nine in ten within 7%, soft ones worst, but no intensity was compared with a measurement."}, "notes": ["By symmetry, the optical modes are 7Ag + 5Bg, seen in Raman spectra alone; and 6Au + 9Bu, seen in infrared spectra alone.", "Only a few kinds of bond are examined in naming a mode's motion, so it may also stretch others.", "The lines are at their harmonic, transverse frequencies. Stability away from Γ wasn't calculated. Intensities are areas, averaged over directions and for a mole of the formula as it's written. A relative one has the largest as 100, and is null where symmetry forbids the line. Brackets give the direction of the field that is absorbed. Only the main shares of the kinetic energy are given.", "The values leave out spin–orbit coupling."], "caution": "Some of these results are doubtful; see the notes after them.", "values": {"infrared_active_lines": 15, "strongest_line_cm-1": 71, "its_intensity_km_per_mol": 30.1, "total_intensity_km_per_mol": 157, "highest_polar_longitudinal_frequency_cm-1": 195, "lines": [{"frequency_cm-1": 24, "symmetry": "Bg", "relative_intensity": null, "raman_active": true, "kinetic_energy": "I 80%, Rb 20%"}, {"frequency_cm-1": 31, "symmetry": "Bg", "relative_intensity": null, "raman_active": true, "kinetic_energy": "I 96%"}, {"frequency_cm-1": 35, "symmetry": "Au (∥ b)", "relative_intensity": 92, "raman_active": false, "kinetic_energy": "Rb 36%, Au 34%, I 30%"}, {"frequency_cm-1": 35, "symmetry": "Bg", "relative_intensity": null, "raman_active": true, "kinetic_energy": "I 72%, Rb 28%"}, {"frequency_cm-1": 37, "symmetry": "Ag", "relative_intensity": null, "raman_active": true, "kinetic_energy": "I 80%, Rb 20%"}, {"frequency_cm-1": 42, "symmetry": "Bu (⊥ b)", "relative_intensity": 32, "raman_active": false, "kinetic_energy": "Rb 45%, I 33%, Au 22%"}, {"frequency_cm-1": 43, "symmetry": "Ag", "relative_intensity": null, "raman_active": true, "kinetic_energy": "I 56%, Rb 44%"}, {"frequency_cm-1": 45, "symmetry": "Au (∥ b)", "relative_intensity": 13, "raman_active": false, "kinetic_energy": "I 98%"}, {"frequency_cm-1": 46, "symmetry": "Bu (⊥ b)", "relative_intensity": 79, "raman_active": false, "kinetic_energy": "Au 73%, I 20%"}, {"frequency_cm-1": 47, "symmetry": "Ag", "relative_intensity": null, "raman_active": true, "kinetic_energy": "Rb 68%, I 32%"}, {"frequency_cm-1": 48, "symmetry": "Au (∥ b)", "relative_intensity": 0, "raman_active": false, "kinetic_energy": "I 50%, Rb 38%"}, {"frequency_cm-1": 53, "symmetry": "Bu (⊥ b)", "relative_intensity": 1, "raman_active": false, "kinetic_energy": "Rb 47%, I 40%"}, {"frequency_cm-1": 55, "symmetry": "Au (∥ b)", "relative_intensity": 21, "raman_active": false, "kinetic_energy": "Au 51%, I 40%"}, {"frequency_cm-1": 55, "symmetry": "Bg", "relative_intensity": null, "raman_active": true, "kinetic_energy": "I 52%, Rb 48%"}, {"frequency_cm-1": 57, "symmetry": "Bu (⊥ b)", "relative_intensity": 12, "raman_active": false, "kinetic_energy": "Au 48%, Rb 28%, I 24%"}, {"frequency_cm-1": 71, "symmetry": "Bu (⊥ b)", "relative_intensity": 100, "raman_active": false, "kinetic_energy": "I 57%, Rb 26%, Au 18%"}, {"frequency_cm-1": 73, "symmetry": "Bu (⊥ b)", "relative_intensity": 28, "raman_active": false, "kinetic_energy": "Au 44%, I 42%"}, {"frequency_cm-1": 73, "symmetry": "Ag", "relative_intensity": null, "raman_active": true, "kinetic_energy": "Rb 56%, I 44%"}, {"frequency_cm-1": 83, "symmetry": "Au (∥ b)", "relative_intensity": 13, "raman_active": false, "kinetic_energy": "I 78%, Au 17%"}, {"frequency_cm-1": 83, "symmetry": "Ag", "relative_intensity": null, "raman_active": true, "kinetic_energy": "I 88%"}, {"frequency_cm-1": 92, "symmetry": "Bu (⊥ b)", "relative_intensity": 16, "raman_active": false, "kinetic_energy": "I 73%, Au 19%"}, {"frequency_cm-1": 106, "symmetry": "Bg", "relative_intensity": null, "raman_active": true, "kinetic_energy": "I 100%", "motion": "stretches Au–I"}, {"frequency_cm-1": 127, "symmetry": "Ag", "relative_intensity": null, "raman_active": true, "kinetic_energy": "I 100%", "motion": "stretches Au–I"}, {"frequency_cm-1": 153, "symmetry": "Ag", "relative_intensity": null, "raman_active": true, "kinetic_energy": "I 100%", "motion": "stretches Au–I"}, {"frequency_cm-1": 177, "symmetry": "Au (∥ b)", "relative_intensity": 30, "raman_active": false, "kinetic_energy": "Au 54%, I 46%", "motion": "stretches Au–I"}, {"frequency_cm-1": 179, "symmetry": "Bu (⊥ b)", "relative_intensity": 20, "raman_active": false, "kinetic_energy": "Au 52%, I 48%", "motion": "stretches Au–I"}, {"frequency_cm-1": 192, "symmetry": "Bu (⊥ b)", "relative_intensity": 65, "raman_active": false, "kinetic_energy": "Au 52%, I 48%", "motion": "stretches Au–I"}]}, "structure": {"cell": {"a": 13.411, "b": 7.923, "c": 8.559, "beta": 119.11}, "sites": [["Rb", "4i", 0.2265, 0, 0.7223], ["Au", "2a", 0, 0, 0], ["Au", "2d", 0, 0.5, 0.5], ["I", "4i", 0.2221, 0, 0.1485], ["I", "8j", 0.0355, 0.2625, 0.3094]], "relaxed_in": "r²SCAN+rVV10", "starting_structure": "a measured one from the Crystallography Open Database"}, "ground_state": {"method": "r²SCAN+rVV10", "program": "dft", "energy_above_hull_meV_per_atom": 0, "magnetic_order": "none"}, "notes_on_the_results": {"notes": ["The second strongest line, at 35 cm⁻¹, is 92% as strong as the strongest, so a small error could make them change places.", "The Born charges, as means over directions and each element's atoms, are 1.28 for Rb, 0.42 for Au and −0.57 for I. A line's dipole needn't follow from the mean Born charges, since their principal values run from −1.87 to 1.76 for Au and from −1.49 to 0.33 for I.", "The remaining notes are on the crystal's structure and ground state.", "In our tests on compounds of Rh, Ir, Pd, Pt or Au with oxygen or a halogen, so narrow a gap in r²SCAN+rVV10 was typically 45 to 65% narrower than HSE06's, which may itself be too wide."]}, "run_times": {"this_property": ["r²SCAN+rVV10 finite-difference Γ-point phonons with their ground state (10 atoms, 100 k-points): 5.2 min on 16 vCPUs (Intel Xeon).", "r²SCAN DFPT permittivity and Born charges with their ground state (10 atoms, 100 k-points, 288-point k-mesh for the density and further k-points of its own for the field's response): 4.2 min on 16 vCPUs (AMD EPYC).", "Together these used 2.5 vCPU-hours."]}}